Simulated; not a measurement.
{"material": "amorphous Si₁₃Se₈₇", "nominal_atomic_percent": {"Se": 87.0, "Si": 13.0}, "how_its_cells_were_made": "A learned potential (a NEP) cooled 6 melts of about 100 atoms (starting temperature 1200 K) at 0.7 K/ps, under 0.3 GPa, and another, PET-MAD, annealed them. VASP, in r²SCAN+rVV10 without spin, then relaxed each glass's atoms and volume at 0 K. The melts were cooled under a load, which was chosen to bring six trial glasses near their measured densities. So fast a quench leaves more disorder than a real glass has, and the composition may really crystallise or unmix.", "cell": "Number 1 of 6. One cell's values scatter about the glass's.", "atoms_in_the_cell": {"Se": 87, "Si": 13}, "structure": {"method": "A learned potential's quench, last relaxed in r²SCAN+rVV10 by our DFT code.", "cubic_cell_side_angstrom": 14.457, "positions_angstrom": {"Se": [[3.77, 9.49, 2.04], [14.22, 2.82, 5.53], [10.42, 13.91, 1.71], [1.1, 3.41, 7.34], [3.45, 8.52, 11.72], [2.06, 12.41, 5.65], [5.72, 0.55, 4.22], [4.57, 4.74, 7.28], [9.73, 7.13, 3.62], [5.39, 10.46, 0.62], [8.44, 10.04, 7.21], [6.74, 13.45, 2.72], [7.43, 8.17, 12.79], [0.38, 6.32, 10.38], [8.79, 12.25, 8.1], [6.62, 12.82, 7.37], [5.96, 1.09, 13.77], [6.43, 6.98, 1.72], [6.73, 9.74, 4.31], [7.5, 6.88, 6.71], [10.95, 13.59, 12.32], [7.31, 0.62, 9.8], [12.59, 9.62, 14.15], [2.69, 4.02, 3.67], [9.29, 14.42, 5.21], [0.85, 1.49, 8.74], [2.98, 10.26, 5.49], [12.47, 11.88, 6.92], [11.95, 10.9, 2.92], [4.64, 2.47, 6.73], [10.6, 2.56, 13.68], [0.24, 13.4, 11.58], [1.14, 0.71, 0.51], [6.86, 4.52, 4.21], [12.65, 14.2, 6.93], [13.54, 7.6, 8.95], [9.84, 8.08, 9.93], [7.05, 11.74, 11.71], [5.92, 6.03, 10.32], [4.66, 8.47, 8.14], [0.68, 11.64, 1.64], [11.83, 5.53, 6.67], [10.87, 0.65, 8.22], [2.13, 11.78, 14.33], [0.98, 11.3, 12.31], [11.29, 4.96, 11.11], [10.19, 10.69, 4.52], [14.12, 4.19, 13.56], [3.93, 11.53, 9.68], [4.09, 7.08, 4.64], [2.97, 13.66, 9.11], [11.2, 11.56, 11.23], [12.39, 2.68, 2.23], [7.86, 13.91, 11.91], [2.83, 1.47, 11.89], [0.89, 2.36, 10.94], [1.43, 2.05, 4.02], [6.96, 2.07, 7.24], [13.78, 8.41, 5.04], [3.82, 6.81, 13.32], [11.75, 1.44, 10.23], [2.32, 5.82, 9.16], [0.86, 6.69, 1.67], [13.58, 6.09, 5.18], [6.83, 4.6, 13.65], [4.7, 11.92, 11.84], [2.34, 4.82, 1.52], [13.16, 13.88, 13.27], [13.98, 8.06, 13.01], [8.96, 9.78, 1.21], [4.23, 3.27, 11.13], [12.57, 3.61, 9.69], [2.43, 9.07, 7.45], [3.27, 0.59, 1.7], [3.55, 13.8, 6.85], [10.18, 4.22, 5.6], [14.41, 11.11, 8.06], [11.57, 6.03, 0.62], [10.35, 8.85, 7.75], [13.63, 9.8, 9.83], [8.53, 2.34, 2.3], [12.93, 8.77, 2.84], [4.62, 2.29, 0.99], [10.7, 9.89, 12.81], [9.43, 5.78, 9.9], [0.0, 13.99, 2.09], [7.96, 2.59, 10.94]], "Si": [[7.01, 8.81, 0.49], [10.51, 1.72, 1.36], [6.13, 2.84, 12.31], [3.98, 7.22, 9.93], [12.18, 3.86, 0.27], [5.75, 5.85, 5.66], [5.33, 8.32, 3.19], [13.76, 6.28, 0.0], [8.61, 5.78, 5.04], [7.16, 0.14, 5.98], [8.67, 0.17, 3.0], [5.95, 6.42, 12.58], [8.78, 9.23, 3.42]]}}, "density": {"method": "The volume that VASP's r²SCAN+rVV10 gave after the learned potential's quench.", "known_error": "It was about 4% under the measured density in 32 chalcogenide glasses and films.", "g_per_cm3": 3.98}, "thermal_conductivity": {"method": "Calculated by the harmonic theory of Allen and Feldman, in r²SCAN+rVV10 without spin, by our plane-wave PAW DFT code. That relaxed the cell's atoms again at its volume, to 0.003 eV/Å, and found its force constants by perturbation theory, at 300 eV and Γ. They were interpolated to 4×4×4 wavevectors, with the long-ranged forces of the Born charges. A mode's diffusivity sums its couplings to the others by the heat flux, and we gave that sum's delta function a Gaussian's standard deviation of 0.38 meV, which is four spacings of the lower half of the modes. The modes have Bose–Einstein statistics, and the structure is frozen at every temperature. Anharmonicity, the long free paths of sound waves, any electrons' heat and a film's interfaces are left out.", "known_error": "It usually reads low, and it failed its check on changes. For about 35 chalcogenide glasses and films at room temperature, it gave a median of about 0.75 of the measured value, and 0.6 to 1.15 for eight in ten. Most bulk selenides read about 0.7, as did Ge₂Sb₂Te₅, the best-measured film, while one laboratory's films and two Te-rich glasses mostly read high. It followed the changes among bulk Ge–Ga–Se glasses, but among like tellurides it did worse than assuming none. Other temperatures are unchecked, and many such glasses soften or crystallise below 600 K.", "at_300_k_w_per_m_k": 0.123, "along_x_y_and_z_at_300_k_w_per_m_k": [0.11, 0.139, 0.121], "by_temperature_w_per_m_k": {"100 K": 0.113, "150 K": 0.118, "200 K": 0.121, "250 K": 0.122, "300 K": 0.123, "400 K": 0.124, "500 K": 0.125, "600 K": 0.125}}, "dielectric_response": {"method": "Perturbation theory in r²SCAN+rVV10 by our DFT code, on one shifted k-point, with the ions' part from the harmonic modes at Γ. One soft mode can dominate that part in a cell.", "known_error": "These weren't checked against measurements, and defect levels in a quenched cell's gap can inflate them. In 99 chalcogenide cells the electronic constant was a median 6% above that of a method in VASP, and the static one 9%.", "electronic_dielectric_constant": 6.49, "static_dielectric_constant": 7.9, "mean_born_charges_e": {"Se": -0.34, "Si": 2.31}}, "run_times": ["r²SCAN+rVV10 relaxation, perturbation theory with a field and Allen–Feldman sums in our DFT code (100 atoms): 1,066 s on 16 vCPUs (AMD EPYC)."]}